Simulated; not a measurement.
{"property": "adsorption energy", "adsorbate": "H2O2", "adsorbate_name": "hydrogen peroxide", "adsorbate_formula": "H2O2", "surface": "Mo(110), with half a layer of O in threefold hollows (2×1)", "series": ["Adsorption of oxidants on Mo(110), with half a layer of O in threefold hollows (2×1), changing the oxidant", "Adsorption of H2O2 on metals with adsorbed O, changing the metal, with its usual cover of O", "Adsorption of H2O2 on the metals, nitrides and oxides that meet in selective deposition, changing the surface"], "definition": "The energy of the slab with one adsorbate, less those of the relaxed clean slab and the free adsorbate, so that a negative one means binding. It has no zero-point, thermal or spin–orbit term.", "method": "Plane-wave PAW DFT, with a dipole correction and Gaussian smearing of 0.2 eV, extrapolated to none. r²SCAN+rVV10 relaxed the slabs at a cutoff of 570 eV with a Γ-centred 3×3 mesh. rev-vdW-DF2, vdW-DF2 and RPBE each relaxed the lowest structure and its references again, with no search of its own (so a looser form may be lower in it) and with the slab scaled to its own lattice, at 510 eV (570 for vdW-DF2). The free adsorbate is in a box, at Γ with 0.01 eV of smearing. The DFT code's cutoffs are the middle of a smooth edge, and its single points have its search for lower electronic states. The slab's runs have no spin.", "slab": "The slab was cut from the bulk crystal, with 4 atomic layers. The lowest 2 are held at the bulk's places. Its cell has 64 Mo and 8 O, and one adsorbate on one side, which is 0.89 per nm².", "search": "The learned potential PET-MAD with D3 and another learned potential proposed poses from 208 starts and 48 further moves. DFT took a few steps in 21 trials, and went on to relax 8. The search was for the whole molecule, and didn't look for its reactions, whose products may lie much lower. Starts were put in contact, so a barrier may lie between the gas and a structure here.", "known_errors": "This sort of face wasn't checked against measurements. On others r²SCAN+rVV10 mostly bound small adsorbates too strongly, with mean errors of 23% for atoms, radicals and CO on bare metals, 31% for other molecules there and 41% on bare conducting compounds. Against the RPA on its own structures, on Cu, Ru, Mo and TiN, r²SCAN+rVV10 bound molecules more strongly by 0.42 eV on average (44%, in 38 cases), and atoms and radicals by 0.45 eV (12%, in 17). rev-vdW-DF2 did so by 21% and 13%. In 70 random cases, two searches that were at least as thorough as this one differed by over 0.05 eV in five (by up to 1.2 eV, or about 50%), and in a sixth only one of them found a minimum with the molecule whole. So a lower structure is missed in a few per cent or more. In 25 cases, 1.3 to 2 times the area moved the energy by 0.02 eV on average (1%), and 0.19 at most. On ten metallic faces two more held layers moved CO's and O's energies by 0.06 eV on average (2%), and by 0.13 at most.", "notes": ["The pattern of O is borrowed from W(110)."], "adsorption_energy_eV": {"r²SCAN+rVV10": -0.97, "rev-vdW-DF2": -0.81, "vdW-DF2": null, "RPBE": -0.2}, "why_null": {"vdW-DF2": "It didn't keep this form in that functional. It is split into 2 × OH (bonded to the surface's Mo). Within the adsorbate 1 O–O bond opened."}, "agreement": "The 3 functionals agree on the sign. They span 0.77 eV, or 79% of r²SCAN+rVV10's value.", "lower_product_from_another_start": {"about": "So in r²SCAN+rVV10 the whole adsorbate is at best metastable. The barrier to this wasn't calculated and may be high, and other products may lie lower.", "binding": "It is split into 2 × OH (bonded to the surface's Mo). Within the adsorbate 1 O–O bond opened.", "energy_from_the_same_zero_eV": {"r²SCAN+rVV10": -6.39, "rev-vdW-DF2": -5.9, "vdW-DF2": -5.52, "RPBE": -4.87}}, "in_r²SCAN+rVV10": {"geometry": {"about": "A bond here is a distance within 0.4 Å of the sum of two covalent radii, or 0.3 Å with H.", "binding": "1 of its O is bonded to 1 Mo of the surface. It donates 2 hydrogen bonds.", "bonds_to_the_surface": {"adsorbate O (which had bonds to 1 H and 1 O) to surface Mo (which had 1 O among its neighbours)": {"ang": [2.37], "bond_index_ICOBI": [0.2]}}, "hydrogen_bonds_ang": [{"adsorbate O–H···O": 2.17}, {"adsorbate O–H···O": 2.21}], "height_of_its_lowest_O_over_the_outermost_O_ang": 1.13, "its_most_changed_bonds_free_and_adsorbed_ang": {"O–O": [[1.451, 1.47]], "O–H": [[0.966, 0.98], [0.965, 0.978]]}, "angles_free_and_adsorbed_deg": {"at its bonded O": [[100.2], [100.7]]}, "largest_move_in_the_slab_but_for_H_ang": {"Mo": 0.08}, "shortest_distance_to_its_periodic_images_ang": 8.59}, "parts_of_the_energy_eV": {"straining_the_slab": 0.1, "straining_the_adsorbate": 0.05, "joining_the_two_in_those_shapes": -1.12}, "rVV10's_term_within_the_whole_eV": -0.25, "bader_charges_e": {"net_on_the_adsorbate's_atoms": 0.03, "at_its_closest_bonds_before_and_after": {"adsorbate O (which had bonds to 1 H and 1 O)": [-0.57, -0.63], "surface Mo (which had 1 O among its neighbours)": [0.37, 0.47]}}, "dipole_of_the_free_adsorbate_debye": 1.75, "work_function_clean_and_covered_eV": [5.17, 4.62], "d_band_centre_of_the_clean_site_from_the_fermi_level_eV": {"Mo": -0.37}, "vibrations": {"about": "Harmonic and unscaled. The slab is fixed but for atoms bonded to the adsorbate (unless 6.5 or more times as heavy as their partner), so some modes are partly the slab's. The zero-point change is with all of it fixed. The adsorbed list has only modes with over 12% of their kinetic energy on the adsorbate. Modes against the surface are rough, and those under 100 cm⁻¹ aren't listed.", "free_per_cm": [3758, 3757, 1439, 1333, 942, 377], "adsorbed_per_cm": [3580, 3545, 1459, 1249, 822, 597, 436, 278, 212, 182, 159, 146, 118, 111], "change_of_zero_point_energy_on_adsorption_eV": 0.05}, "other_relaxed_structures": [{"binding": "2 of its O are each bonded to 1 Mo of the surface.", "closest_bonds": ["adsorbate O (which had bonds to 1 H and 1 O) to surface Mo (which had 1 O among its neighbours), 2.34 Å", "adsorbate O (which had bonds to 1 H and 1 O) to surface Mo (which had 2 O among its neighbours), 2.44 Å"], "energy_from_the_same_zero_eV": -0.97}], "structure": {"about": "In Å, from the slab's nearest atom, with z along the outward normal.", "cell_ang": [[10.891, 0.0, 0.0], [-3.63, 10.268, 0.0], [0.0, 0.0, 25.0]], "adsorbate": ["O 2.46 -0.38 1.27", "O 2.96 1.00 1.12", "H 1.54 -0.19 1.52", "H 3.90 0.88 1.33"], "nearest_atoms_of_the_slab": ["O 0.00 0.00 0.00", "O 5.41 -0.01 -0.01", "O 4.60 2.60 0.00", "Mo 3.08 1.71 -1.14", "Mo 1.43 -0.94 -1.14", "O 0.90 -2.58 -0.03", "Mo 4.04 -0.88 -1.25", "Mo 5.96 1.62 -1.15", "Mo 0.49 1.62 -1.16", "Mo 2.33 -3.52 -1.15"]}}, "as_the_other_functionals_relaxed_it": {"rev-vdW-DF2": {"lattice_longer_by_percent": 0.1, "binding": "1 of its O is bonded to 1 Mo of the surface. It donates 1 hydrogen bond.", "bond_from_its_O_to_Mo_ang": 2.3}, "RPBE": {"lattice_longer_by_percent": 1.0, "binding": "1 of its O is bonded to 1 Mo of the surface.", "bond_from_its_O_to_Mo_ang": 2.46}}, "orbital_levels_from_the_vacuum_eV": {"about": "An empty level within 1.2 eV of the vacuum is left out.", "r²SCAN+rVV10": {"free_adsorbate": {"highest_filled": -6.84}}}, "runs_below": "They are those on the slab with its adsorbate, and any that ran out of memory. The references' had like inputs, and are left out with their warnings. The first steps were stopped after six on purpose, which the DFT code can call a failure.", "run_times": ["relaxations with a learned potential, and not DFT (76 atoms): 30 s on one shared H100.", "search for poses with the learned potential PET-MAD-S 1.6.0 and D3 (76 atoms): 779 s on 16 vCPUs (Intel Xeon).", "r²SCAN+rVV10 first steps from several poses in the DFT code, 6 runs (76 atoms): 597 to 2,464 s each on 8 vCPUs (AMD EPYC, Intel Xeon).", "r²SCAN+rVV10 relaxation, 5 runs (76 atoms): 464 to 4,100 s each on 8 vCPUs (AMD EPYC, Intel Xeon).", "r²SCAN+rVV10 forces at displaced structures, for vibrations, in the DFT code (76 atoms): 3,782 s on 8 vCPUs (AMD EPYC).", "run in the DFT code that needed more memory, 2 runs: 453 to 1,253 s each on 8 vCPUs (AMD EPYC, Intel Xeon).", "r²SCAN+rVV10 single point (76 atoms): 319 s on 16 vCPUs (AMD EPYC).", "r²SCAN+rVV10 single point, 2 runs (76 atoms): 295 to 516 s each on 8 vCPUs (AMD EPYC, Intel Xeon).", "rev-vdW-DF2 relaxation, 2 runs (76 atoms): 446 to 691 s each on 8 vCPUs (AMD EPYC, Intel Xeon).", "rev-vdW-DF2 single point, 2 runs (76 atoms): 75 to 193 s each on 8 vCPUs (AMD EPYC, Intel Xeon).", "vdW-DF2 relaxation, 2 runs (76 atoms): 421 to 2,069 s each on 8 vCPUs (AMD EPYC, Intel Xeon).", "vdW-DF2 single point, 2 runs (76 atoms): 107 to 229 s each on 8 vCPUs (AMD EPYC, Intel Xeon).", "RPBE relaxation, 2 runs (76 atoms): 291 to 490 s each on 8 vCPUs (AMD EPYC).", "RPBE single point, 2 runs (76 atoms): 66 to 190 s each on 8 vCPUs (AMD EPYC, Intel Xeon)."]}